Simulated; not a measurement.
{"formula": "Sr4Sn5Ge2", "space_group": "P2/m", "property": "orbital make-up of the electronic states", "method": {"name": "r²SCAN, with Löwdin's projections of the states", "program": "our DFT code", "known_error": "In our tests on 61 crystals, our DFT code and VASP agreed within 0.05 eV on a centre and 1 point on a share nine times in ten, but another choice of orbitals often changes a share by 10 to 60% of itself, and typically moves a centre by 0.1 eV, or by 0.3 for an early metal's d and 0.7 for a metal's p."}, "notes": ["Our DFT code projects the states on free atoms' orbitals, made orthogonal by Löwdin's method, and our own script averages over energy, so counts and shares are approximate.", "A shell's centre is the mean energy of the middle 80% of its filled states, over all its element's atoms, and its marks are the means around their 10% and 90% points. Its count includes its share of the bonds, so a formally empty shell has one too.", "Energies are from the Fermi level, and states are counted down to −17 eV. A shell may have gaps between its marks, so its centre is a mean and needn't be a level. Weight in a distant band can pull a mark far out, and the centre too.", "Densities of states are of both spins, and are converged to about 5%, except beside narrow peaks and in dips. Those at the Fermi level are averaged over about 0.1 eV, so beside a steep edge they take in its tail.", "The rest of the states lies in shells that aren't named, such as most elements' outer s, or in no orbital, as between the atoms. Most metals' empty p shells aren't projected on, so their neighbours' counts and shares take in part of that weight.", "The empty d shell of Sr is projected on for the shares, and not for the counts.", "The d shell of Sr is wide enough to take in part of the neighbours' states, so its weight at the Fermi level can be too high.", "These states are calculated without spin–orbit coupling, which would split Sn 5p."], "values": {"filled_shells": {"Sn 5s": {"electrons_per_atom": 1.6, "centre_eV": -7.14, "lower_mark_eV": -9.4, "upper_mark_eV": -2.8}, "Sn 5p": {"electrons_per_atom": 3.1, "centre_eV": -2.32, "lower_mark_eV": -6.3, "upper_mark_eV": -0.6}, "Ge 4s": {"electrons_per_atom": 1.5, "centre_eV": -8.83, "lower_mark_eV": -10.6, "upper_mark_eV": -4.2}, "Ge 4p": {"electrons_per_atom": 3.3, "centre_eV": -2.89, "lower_mark_eV": -7.4, "upper_mark_eV": -0.8}}, "states_at_the_fermi_level_per_eV_per_atom": 0.43, "mean_states_per_eV_per_atom_in_ranges_from_the_fermi_level": {"−1.5 to 0 eV": 0.48, "−0.3 to 0 eV": 0.44, "0 to 0.3 eV": 0.43, "0 to 1.5 eV": 0.46}, "shares_at_the_fermi_level_percent": {"Sn 5p": 42, "Sr 4d": 32, "Ge 4p": 12, "Sn 5s": 6, "Ge 4s": 3, "the rest": 4}, "states_at_the_fermi_level_per_eV_per_atom_of_its_element": {"Sr 4d": 0.39, "Sn 5s": 0.059, "Sn 5p": 0.4, "Ge 4s": 0.073, "Ge 4p": 0.28}}, "structure": {"cell": {"a": 7.751, "b": 4.841, "c": 8.935, "beta": 91.24}, "sites": [["Sr", "2m", 0.2554, 0, 0.6088], ["Sr", "2m", 0.2809, 0, 0.1368], ["Sn", "1b", 0, 0.5, 0], ["Sn", "2n", 0.0676, 0.5, 0.3461], ["Sn", "2n", 0.3734, 0.5, 0.8726], ["Ge", "2n", 0.4199, 0.5, 0.3765]], "relaxed_in": "r²SCAN", "starting_structure": "a calculated one from the Alexandria database"}, "ground_state": {"method": "r²SCAN", "program": "our DFT code", "energy_above_hull_meV_per_atom": 54, "magnetic_order": "none"}, "notes_on_the_results": {"notes": ["Within 1.5 eV of the Fermi level the density of states, per eV and atom and averaged over about 0.1 eV, is highest (0.65) at −1.10 eV. Within 1.5 eV of the Fermi level it is lowest (0.34) at −0.45 eV."]}, "run_times": {"this_property": ["Our DFT code, r²SCAN single point with density of states, 2 runs (11 atoms, 160 k-points, 1,008-point k-mesh for the density of states): 46 to 57 s each on 16 vCPUs (AMD EPYC).", "Of these, the runs added for the analysis of the shells (methods run: r²SCAN) used 15 vCPU-minutes.", "Of these, the runs added for the analysis of the Fermi level (methods run: r²SCAN) used 12 vCPU-minutes.", "A calculation may also rest on runs that weren't added for it."]}}